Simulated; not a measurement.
{"formula": "TaMoCo4", "space_group": "F-43m", "property": "orbital make-up of the electronic states", "method": {"name": "r²SCAN, with Löwdin's projections of the states", "program": "our DFT code", "known_error": "In our tests on 61 crystals, our DFT code and VASP agreed within 0.05 eV on a centre and 1 point on a share nine times in ten, but another choice of orbitals often changes a share by 10 to 60% of itself, and typically moves a centre by 0.1 eV, or by 0.3 for an early metal's d and 0.7 for a metal's p."}, "notes": ["Our DFT code projects the states on free atoms' orbitals, made orthogonal by Löwdin's method, and our own script averages over energy, so counts and shares are approximate.", "A shell's centre is the mean energy of the middle 80% of its filled states, over all its element's atoms, and its marks are the means around their 10% and 90% points. Its count includes its share of the bonds, so a formally empty shell has one too.", "Energies are from the Fermi level, and states are counted down to −12 eV, or −17 for Ta 5d and Mo 4d. A shell may have gaps between its marks, so its centre is a mean and needn't be a level. Weight in a distant band can pull a mark far out, and the centre too.", "Densities of states are of both spins, and are converged to about 5%, except beside narrow peaks and in dips. Those at the Fermi level are averaged over about 0.1 eV, so beside a steep edge they take in its tail.", "The rest of the states lies in shells that aren't named, such as most elements' outer s, or in no orbital, as between the atoms. Most metals' empty p shells aren't projected on, so their neighbours' counts and shares take in part of that weight.", "These states are calculated without spin–orbit coupling, which would split Ta 5d.", "The remaining notes are on the crystal's structure and ground state.", "r²SCAN puts the magnetic metals Cr, Fe and Co too low in energy beside many of their compounds, so one that has been made can seem unstable, most of all where that element is among its competing phases.", "r²SCAN can give a metal moments that are too large, or that the real one lacks, and can choose the wrong order."], "structure": {"cell": {"a": 6.717}, "sites": [["Ta", "4a", 0, 0, 0], ["Mo", "4c", 0.25, 0.25, 0.25], ["Co", "16e", 0.6252, 0.6252, 0.6252]], "relaxed_in": "r²SCAN", "starting_structure": "a calculated one from the Alexandria database"}, "values": {"filled_shells": {"Ta 5d": {"electrons_per_atom": 4.1, "centre_eV": -2.65, "lower_mark_eV": -5.2, "upper_mark_eV": -0.5}, "Mo 4d": {"electrons_per_atom": 5.5, "centre_eV": -2.33, "lower_mark_eV": -5.0, "upper_mark_eV": -0.5}, "Co 3d": {"electrons_per_atom": 7.7, "centre_eV": -2.88, "lower_mark_eV": -4.8, "upper_mark_eV": -0.8}}, "states_at_the_fermi_level_per_eV_per_atom": 0.72, "mean_states_per_eV_per_atom_in_ranges_from_the_fermi_level": {"−1.5 to 0 eV": 0.98, "−0.3 to 0 eV": 0.97, "0 to 0.3 eV": 0.97, "0 to 1.5 eV": 0.97}, "shares_at_the_fermi_level_percent": {"Co 3d": 54, "Mo 4d": 18, "Ta 5d": 18, "the rest": 9}, "states_at_the_fermi_level_per_eV_per_atom_of_its_element": {"Ta 5d": 0.79, "Mo 4d": 0.8, "Co 3d": 0.58}}, "ground_state": {"method": "r²SCAN", "program": "our DFT code", "energy_above_hull_meV_per_atom": 47, "magnetic_order": "ferromagnetic"}, "notes_on_the_results": {"notes": ["Within 1.5 eV of the Fermi level the density of states, per eV and atom and averaged over about 0.1 eV, is highest (1.26) at +0.30 eV. Within 1.5 eV of the Fermi level it is lowest (0.45) at +1.30 eV."]}, "run_times": {"this_property": ["Our DFT code, r²SCAN single point with density of states (6 atoms, 9×9×9 k-mesh, 17×17×17 k-mesh for the density of states, spin-polarised): 1.8 min on 4 vCPUs (Intel Xeon)."]}}